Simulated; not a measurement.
{"material": "A free film of polar orthorhombic (Pmn2₁) HfO2 with (010) faces, 4 layers of cations thick, at its crystal's own lattice, bare", "series": ["A free film of HfO2 with faces that come from the fluorite cube's {100}, 4 layers of cations thick, at its crystal's own lattice, bare. What changes is the phase and its face.", "A free film of polar orthorhombic (Pmn2₁) HfO2 with (010) faces, at its crystal's own lattice, bare. What changes is the thickness."], "method": "Plane-wave PAW DFT in VASP 6.6.1, with static nuclei and a 600 eV cutoff, on a neutral periodic film of Hf8O16 with 14 Å of vacuum and a dipole correction. It was cut from the crystal's r²SCAN+rVV10 structure (indexed on a cell of 3.406, 5.131 and 3.787 Å at 90.0°, 90.0° and 90.0°), with a face of 5.093 × 5.093 Å at 96.1°. Energies are on a 2×2 k-mesh that is shifted off Γ. Levels are on a 2×2 one with Γ, which can miss a band's edge, and so are HSE06's energies, as differences from r²SCAN+rVV10's. One-shot HSE06 is HSE06's energy and levels on r²SCAN+rVV10's orbitals, without self-consistency. There is no vibrational energy, substrate or electrode. The learned potential PET-MAD, with an electrostatic term of ours, relaxed 363 arrangements of a face on 2 cuts of the crystal, with the inside held, and then 38 whole films. It also relaxed 1 start made from the forms that like films take at another thickness or strain, in a smaller cell or in a like compound. With steps from PET-MAD, r²SCAN+rVV10 relaxed 1 structure. No larger cell was searched, and no other phase unless this film or a like one fell into it. Every atom was free, with no symmetry. The other functionals' values are single points on that structure and on its crystal's. By our own marks, a film keeps its phase if at most a twentieth of its middle layers' bonds break, as few are new, and as vectors they lie within 0.35 Å of the crystal's on average. A bond that moves by over 1.2 Å counts as broken.", "known_errors": ["r²SCAN+rVV10's bare surface energies, as means over Wulff shapes, against 17 measured on oxides, nearly all by calorimetry on powders: 28% off on average (our mark is 25%), and 7 are too large in size; the changes between them are 79% off (mark 50%), and 37 of 49 go the right way. This missed our marks. The measurements disagree too: monoclinic ZrO2 has 3.45 J/m² by its heat of solution (Radha et al., 2009), and 1.93 by that of adsorbing water (Drazin and Castro, 2015).", "r²SCAN+rVV10's shifts of the outer atoms, against 18 from diffraction on TiO2, Al2O3, MgO and ZnO: 64% off on average (our mark is 40%), and 12 are too large in size; 16 of 18 have the right sign. This missed our marks.", "The crystals' ionisation energies in HSE06, one-shot or self-consistent, against 9 from photoemission on oxides and GaN: 7% off on average (our mark is 10%), and 3 are too large in size; the changes between them are 71% off (mark 50%), and 24 of 27 go the right way. This missed our marks.", "A search with twice the effort, from another seed, found a lower form, by over 0.02 J/m², in 0 of 40 bare films that keep their phase. The largest gain was 0.00 J/m², or 0% of their mean surface energy.", "The records give the forms so found, but a film with no such start may have missed as much.", "In PBEsol, Quantum ESPRESSO's energies for each area differ from VASP's by 1.1% on average, in 82 of our bare films.", "On average over the 348 of our bare HfO2 films that had both, one-shot HSE06 differs from self-consistent HSE06 by 0.3% in the energy for each area, +0.05 eV (+0.6%) in the ionisation energy and +0.13 eV (+2.5%) in the gap.", "Another code, our DFT code, with its own PAW files, puts the polar, antipolar and tetragonal crystals' r²SCAN+rVV10 energies over the monoclinic's within 2.1 meV per cation of VASP's, and within 3.5%."], "thickness_at_the_crystal's_density_nm": 1.03, "r²SCAN+rVV10_phase": "Of the 44 bonds that its middle has as cut, it has broken 0, and it has made 0 new. As vectors they lie 0.10 Å from the crystal's. The coordination there is 6.1. So it keeps its phase.", "energies": {"about": "The film's energy over that of its crystal, for the area of its two faces, so it's their mean.", "surface_energy_J_per_m2": {"r²SCAN+rVV10": 1.299, "r²SCAN": 1.029, "PBEsol": 0.989, "LDA": 1.268, "one-shot HSE06": 0.864, "HSE06": 0.864, "spread_as_percent_of_the_main_value": 33}, "the_compound's_usual_phase": "monoclinic (P2₁/c)", "the_film's_energy_over_that_phase's_crystal_meV_per_cation": {"r²SCAN+rVV10": 632.7, "r²SCAN": 539.4, "PBEsol": 513.1, "LDA": 611.5, "one-shot HSE06": 484.1, "HSE06": 483.3}, "its_own_crystal's_part_of_that_meV_per_cation": {"r²SCAN+rVV10": 109.9, "r²SCAN": 125.0, "PBEsol": 115.1, "LDA": 101.0, "one-shot HSE06": 136.2, "HSE06": 135.6}}, "r²SCAN+rVV10_stress": {"about": "The film's stress beyond its crystal's, as the mean of its two faces. It's positive where a face would shrink, and x is along the cell's first axis.", "surface_stress_N_per_m": {"xx": 2.14, "yy": 2.68, "xy": 2.54}}, "r²SCAN+rVV10_polarisation": {"cations'_mean_shift_against_the_anions_along_x_y_and_the_normal_A": {"in_the_crystal": [0.233, -0.21, 0.0], "in_the_film's_middle": [0.205, -0.184, 0.0]}, "about_that_shift": "The film's is the crystal's, plus the mean change in each middle cation's offset from the centre of the 8 anions that are its nearest in the unstrained crystal.", "that_shift_in_the_middle_along_the_crystal's_as_percent_of_it": 88}, "levels_eV": {"the_top's_vacuum_over_the_bottom's": {"r²SCAN+rVV10": 0.0, "r²SCAN": 0.0, "PBEsol": 0.0, "LDA": 0.0, "HSE06": 0.0}, "about_the_edges": "Against the vacuum beside each face. The film's own edges are its last filled and first empty levels, wherever in the film they lie. The crystal's edges are those of the bulk, placed by the mean potential at the middle layers' cations, so they leave out surface states and confinement. The levels' k-mesh misses the film's lowest empty level, so its electron affinity and gap aren't given. The levels' k-mesh misses the crystal's lowest empty level, so its electron affinity and gap aren't given.", "the_film's_own_edges": {"r²SCAN+rVV10": {"top": {"ionisation_energy": 8.23}, "bottom": {"ionisation_energy": 8.23}}, "one-shot HSE06": {"top": {"ionisation_energy": 9.01}, "bottom": {"ionisation_energy": 9.01}}, "HSE06": {"top": {"ionisation_energy": 8.99}, "bottom": {"ionisation_energy": 8.99}}}, "the_crystal's_edges": {"r²SCAN+rVV10": {"top": {"ionisation_energy": 8.41}, "bottom": {"ionisation_energy": 8.41}}, "one-shot HSE06": {"top": {"ionisation_energy": 9.17}, "bottom": {"ionisation_energy": 9.17}}, "HSE06": {"top": {"ionisation_energy": 9.19}, "bottom": {"ionisation_energy": 9.19}}}}, "r²SCAN+rVV10_structure": {"about": "Coordinations are Hoppe's effective ones, with their weighted bond lengths. An anion's charge is Bader's, with its hydrogens'. A face's anions are those down to 1.2 Å under its outer layer of cations.", "space_group_within_0.05_A": "Pmn2_1", "its_cut_leaves_two_like_faces": true, "the_crystal": {"coordination": 6.7, "bond_A": 2.128, "bader_charge_e": 2.66, "anions": ["4 O on 3 cations at 2.09 Å, -1.31 e", "4 O on 4 cations at 2.19 Å, -1.34 e"]}, "layers_of_cations_from_the_top": {"coordination": [5.1, 6.1, 6.1, 5.1], "bond_A": [2.062, 2.11, 2.11, 2.062], "bader_charge_e": [2.6, 2.65, 2.65, 2.6]}, "spacings_between_them_A": [2.463, 2.713, 2.463], "their_changes_from_the_crystal's_percent": [1.2, 0.6, 1.1], "each_face's_anions_and_any_foreign_ones_inside": {"top": ["2 O on 2 cations at 1.98 Å, -1.25 e", "2 O on 4 cations at 2.21 Å, -1.35 e"], "bottom": ["2 O on 2 cations at 1.98 Å, -1.25 e", "2 O on 4 cations at 2.21 Å, -1.35 e"]}, "cell_A": [[5.093, 0.0, 0.0], [-0.539, 5.065, 0.0], [0.0, 0.0, 23.7]], "fractional_positions": {"O": "0.7546 0.2501 0.7041; 0.2546 0.7501 0.7041; 0.7539 0.7508 0.6261; 0.2539 0.2508 0.6261; 0.7503 0.2543 0.5936; 0.2503 0.7543 0.5936; 0.6842 0.8201 0.5164; 0.1842 0.3201 0.5164; 0.1842 0.8200 0.4836; 0.6842 0.3200 0.4836; 0.7501 0.7541 0.4064; 0.2501 0.2541 0.4064; 0.7536 0.2505 0.3739; 0.2536 0.7505 0.3739; 0.7543 0.7497 0.2959; 0.2543 0.2497 0.2959", "Hf": "0.5039 0.0008 0.6612; 0.0039 0.5008 0.6612; 0.0045 0.9999 0.5572; 0.5045 0.4999 0.5572; 0.5044 0.9998 0.4428; 0.0044 0.4998 0.4428; 0.0036 0.0005 0.3388; 0.5036 0.5005 0.3388"}}, "run_times": ["a crystal's r²SCAN+rVV10 relaxation in VASP, with steps from PET-MAD (12 atoms): 437 s on 8 vCPUs (AMD EPYC).", "a search of the faces with the learned potential PET-MAD, 3 runs (24 atoms): 73 to 151 s each on 16 vCPUs (AMD EPYC, Intel Xeon).", "a film's r²SCAN+rVV10 relaxation in VASP, with steps from PET-MAD (24 atoms): 302 s on 16 vCPUs (AMD EPYC).", "relaxations with the learned potential PET-MAD, 2 runs (24 atoms): 19 to 25 s each on 8 vCPUs (AMD EPYC).", "a film's single points in VASP, in r²SCAN+rVV10, r²SCAN, PBEsol and the LDA, with Bader's charges by critic2 (24 atoms): 306 s on 16 vCPUs (Intel Xeon).", "a film's one-shot HSE06 single point in VASP, after one in r²SCAN+rVV10 (24 atoms): 180 s on 16 vCPUs (Intel Xeon).", "a film's HSE06 single point in VASP, after one in r²SCAN+rVV10 (24 atoms): 928 s on 16 vCPUs (AMD EPYC).", "a crystal's single points in VASP, in r²SCAN+rVV10, r²SCAN, PBEsol and the LDA, with Bader's charges by critic2, 2 runs (12 atoms): 183 to 302 s each on 8 vCPUs (AMD EPYC).", "a crystal's one-shot HSE06 single point in VASP, after one in r²SCAN+rVV10, 3 runs (12 atoms): 73 to 155 s each on 8 vCPUs (AMD EPYC, Intel Xeon).", "a crystal's HSE06 single point in VASP, after one in r²SCAN+rVV10 (12 atoms): 476 s on 16 vCPUs (AMD EPYC).", "a crystal's HSE06 single point in VASP, after one in r²SCAN+rVV10, 2 runs (12 atoms): 583 to 634 s each on 32 vCPUs (AMD EPYC).", "a crystal's r²SCAN+rVV10 relaxation in VASP, with steps from PET-MAD (12 atoms): 473 s on 16 vCPUs (AMD EPYC).", "a crystal's single points in VASP, in r²SCAN+rVV10, r²SCAN, PBEsol and the LDA, with Bader's charges by critic2 (12 atoms): 176 s on 16 vCPUs (AMD EPYC)."]}